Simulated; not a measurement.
{"formula": "LaMgAuAl2", "space_group": "Imm2", "property": "plasma frequency and Fermi velocity", "method": {"name": "r²SCAN", "program": "The DFT code and BoltzTraP2 26.3.1", "known_error": "In our tests on 28 metals, its plasma frequencies missed the measured ones by 13% in the median and were mostly too high, most of all in the magnets Fe and FeSn, at 1.7 and 2.6 times the measured."}, "notes": ["BoltzTraP2 interpolated the bands from 322 irreducible k-points. The sums over the Fermi surface are at 300 K, without spin–orbit coupling. The plasma frequency is Drude's, unscreened. All electrons are taken to have one mean free path λ, which isn't calculated. Correlations that make electrons heavier are left out."], "structure": {"cell": {"a": 4.403, "b": 4.453, "c": 11.286}, "sites": [["La", "2a", 0, 0, 0], ["Mg", "2b", 0, 0.5, 0.2544], ["Au", "2a", 0, 0, 0.6252], ["Al", "2a", 0, 0, 0.4023], ["Al", "2b", 0, 0.5, 0.7538]], "relaxed_in": "r²SCAN", "starting_structure": "a calculated one from the Alexandria database"}, "values": {"plasma_frequency_eV": 4.41, "rms_fermi_velocity_1e5_m_per_s": 5.8, "resistivity_times_mean_free_path_1e-16_ohm_m2": 15.4, "lowest_plasma_frequency_eV": 4.25, "highest_plasma_frequency_eV": 4.51, "resistivity_times_mean_free_path_along_best_axis_1e-16_ohm_m2": 13.5, "resistivity_times_mean_free_path_along_worst_axis_1e-16_ohm_m2": 17.3}, "ground_state": {"method": "r²SCAN", "program": "dft", "energy_above_hull_meV_per_atom": 26, "magnetic_order": "none"}, "notes_on_the_results": {"notes": ["The plasma frequency is 4.51 eV along a, 4.47 along b and 4.25 along c, with a root mean square of 4.41. On their own k-mesh, these sums have 0.49 states per eV and atom at the Fermi level.", "The resistivity times λ is 13.5 × 10⁻¹⁶ Ω m² along a, 16.0 along b and 17.3 along c, with a harmonic mean of 15.4."]}, "run_times": {"this_property": ["r²SCAN single point with band energies, 3 runs (5 atoms, 392 k-points): from 17 s (bands at 143 k-points) to 38 s (bands at 320 k-points) on 4 vCPUs, summing to 83 s.", "BoltzTraP2, band interpolation and Boltzmann transport, 2 runs (5 atoms, 3 bands): 6 s (143 irreducible k-points) and 6 s (322 irreducible k-points) on 4 vCPUs (AMD EPYC).", "Together these used 6.3 vCPU-minutes."]}}